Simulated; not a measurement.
{"formula": "Nb3Te4", "space_group": "C2/m", "property": "band gap", "method": {"name": "HSE06, without phonons or spin–orbit coupling", "program": "dft", "known_error": "In our tests HSE06 left no gap in two magnets that are measured to have one of about 1 eV or more."}, "notes": ["The calculation keeps the crystal's symmetry, so it could miss a gap that needs orbitals or charges to order, or atoms to pair.", "Spin–orbit coupling, which is left out, can open a gap in a partly filled 4d or 5d shell.", "The remaining notes are on the crystal's structure and ground state.", "r²SCAN can give a metal moments that are too large, or that the real one lacks, and can choose the wrong order."], "caution": "The crystal's structure or ground state is in some doubt; see the notes after the results.", "structure": {"cell": {"a": 15.054, "b": 3.724, "c": 6.865, "beta": 115.15}, "sites": [["Nb", "2a", 0, 0, 0], ["Nb", "4i", 0.2549, 0, 0.3324], ["Te", "4i", 0.1019, 0, 0.4511], ["Te", "4i", 0.3589, 0, 0.0225]], "relaxed_in": "r²SCAN", "starting_structure": "a guess, made by putting other elements into a known structure and scaling its cell"}, "values": {"band_gap_eV": 0.0}, "measured": ["Measured on Nb3Te4 (Nb3Te4 type, P63/m): band gap 0 eV (a metal, no gap)."], "ground_state": {"method": "r²SCAN", "program": "dft", "energy_above_hull_meV_per_atom": 56, "band_gap_eV": 0.0, "band_gap_with_spin_orbit_eV": 0.0, "magnetic_order": "antiferromagnetic"}, "notes_on_the_results": {"notes": ["The valence and conduction bands overlap, by at least 0.10 eV.", "The remaining notes are on the crystal's structure and ground state.", "The crystal lies 56 meV per atom above another structure of this formula, a measured one (COD 2310663) in space group P6_3/m.", "A non-collinear magnetic order, of which none was calculated, is likely to be lower.", "In its magnetic order, a distortion shifts atoms by up to 0.05 Å, which is averaged out in the structure that is given.", "The ground state's bands, in r²SCAN, touch or overlap only slightly, and that functional can close a real gap."]}, "run_times": {"this_property": ["HSE06 single point with band energies (28 atoms, 18 k-points, bands at 11 k-points, spin-polarised): 2.7 min on 32 vCPUs (AMD EPYC).", "PBEsol+U single point, 8 runs (28 atoms, 6 k-points, spin-polarised): 22 s to 1.8 min each on 4 vCPUs (AMD EPYC), summing to 6.1 min.", "PBEsol+U search for the lowest filling of the orbitals (28 atoms, 6 k-points, spin-polarised, light settings): 3.3 min on 16 vCPUs (AMD EPYC).", "HSE06 single point, with its SCF unconverged, 2 runs (28 atoms, 18 k-points, spin-polarised): 6.6 to 8.9 min each on 32 vCPUs (AMD EPYC).", "Together these used 11 vCPU-hours."]}}